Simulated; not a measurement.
{"formula": "CsCeSeS", "space_group": "P-6m2", "property": "relaxed structure and formation energy", "method": {"name": "r²SCAN+rVV10", "program": "dft"}, "notes": ["A learned potential took the relaxation's first steps, and DFT finished it. No distortion of lower symmetry was looked for, except any that an order of spins or orbitals brings, so the crystal may be unstable against one.", "The hull is built from a list of measured and predicted phases of these elements, in the same method. Most of those were relaxed by a learned potential and then loosely by DFT, which in a few left the potential's cell as it was.", "A label such as Cs1 counts that element's sites, in the structure's order.", "The formation energy is relative to bcc Cs, fcc Ce, trigonal Se and orthorhombic S₈.", "Our list of phases has no other structure of this formula, so none was compared.", "r²SCAN leaves the 4f electron of trivalent Ce at the Fermi level, which can make an insulator a metal. A partly filled 4f shell has several states in r²SCAN, and a calculation can end in one that is up to 0.1 eV per atom above the lowest.", "Beside the open 4f shell of trivalent Ce, Eu or Yb, the gap in r²SCAN+rVV10 usually opens at the 4f levels, and was 4 to 8 times too narrow in our tests on five oxides.", "r²SCAN+rVV10 can choose the wrong magnetic order, or give one to a crystal that really has none.", "The moment on Ce is the spin alone, without the orbital moment, which opposes the spin and is usually larger."], "caution": "Some of these results are doubtful; see the notes after them.", "structure": {"cell": {"a": 4.326, "c": 16.322}, "sites": [["Cs", "1a", 0, 0, 0], ["Cs", "1d", "1/3", "2/3", 0.5], ["Ce", "2i", "2/3", "1/3", 0.2422], ["Se", "2g", 0, 0, 0.3425], ["S", "2h", "1/3", "2/3", 0.1525]], "relaxed_in": "r²SCAN+rVV10", "before_relaxation": {"source": "a calculated one from the Open Quantum Materials Database", "space_group": "P-6m2", "cell": {"a": 4.386, "c": 16.533}, "sites": [["Cs", "1a", 0, 0, 0], ["Cs", "1d", "1/3", "2/3", 0.5], ["Ce", "2i", "2/3", "1/3", 0.2417], ["Se", "2g", 0, 0, 0.3433], ["S", "2h", "1/3", "2/3", 0.1512]]}}, "values": {"formation_energy_eV_per_atom": -2.075, "energy_above_hull_meV_per_atom": 3, "cohesive_energy_eV_per_atom": 4.8, "band_gap_eV": 0.79, "gap_is_direct": false, "least_direct_gap_eV": 0.8, "density_g_per_cm3": 4.82, "volume_Å3_per_atom": 33.06, "magnetic_order": "ferromagnetic", "kind_of_order_is_decided_in_this_method": false, "net_moment_μB_per_formula_unit": 1.0, "dimensions_of_bonding": 3, "is_polar": false, "nearest_neighbours_Å": {"Ce–S": 2.9, "Ce–Se": 2.99, "Cs–S": 3.53, "Cs–Se": 3.58}, "neighbours": {"Cs1": "6 S at 3.53 Å [CsS₆ trigonal prism]", "Cs2": "6 Se at 3.58 Å [CsSe₆ trigonal prism]", "Ce": "3 S at 2.90 Å and 3 Se at 2.99 Å [CeS₃Se₃ octahedron, angles 85 to 97°]", "Se": "3 Ce at 2.99 Å and 3 Cs at 3.58 Å", "S": "3 Ce at 2.90 Å and 3 Cs at 3.53 Å"}, "lowest_mixture_of_other_formulas": [{"formula": "CsCeSe2", "space_group": "R-3m", "share_of_atoms": 0.5, "formation_energy_eV_per_atom": -2.023, "structure_is_by_analogy": true}, {"formula": "CsCeS2", "space_group": "P6_3/mmc", "share_of_atoms": 0.5, "formation_energy_eV_per_atom": -2.132, "structure_is_by_analogy": true}], "energy_above_that_mixture_meV_per_atom": 3}, "notes_on_the_results": {"notes": ["Another state ties with parallel spins, which are shown by convention.", "The lowest orders that were compared lie within 1 meV per magnetic atom of each other, so in this method the crystal would order only below about 10 K, if at all, unless other pairs of spins couple more strongly.", "Through its 3 Se and 3 S, Ce shares edges with 6 Ce. That count leaves out Cs.", "The magnetic order is undecided, since the lowest states are too close to rank with confidence.", "The gap depends on the order: in r²SCAN+rVV10 and on the same k-points, another state, with opposed spins and no net moment, has a gap that is 0.08 eV wider.", "The band gap is indirect, from K to M. Both edges of the gap belong to the majority spin. The least direct gap within one spin lies at M."], "on_the_method": {"known_error": "On compounds with a large volume per atom in our tests, it missed measured formation enthalpies by 0.06 eV per atom and volumes by 1.7% on average. Its competing phases and elements may have used any of our builds. Put on one zero, their energies agreed within 0.13 meV per atom in nine of ten, but about one magnetic run in fifty ended in another state."}}, "run_times": {"relaxation_and_ground_state": ["The learned potential PET-MAD, first guess at the structure, which DFT may not use (8 atoms): 8 s on 4 vCPUs (AMD EPYC).", "r²SCAN+rVV10 single point, 7 runs (spin-polarised): from 43 s (16 atoms, 36 k-points, light settings) to 2.3 min (8 atoms, 243 k-points) on 4 vCPUs (Intel Xeon), summing to 7.6 min.", "r²SCAN+rVV10 single point, 9 runs (spin-polarised): from 21 s (16 atoms, 36 k-points, light settings) to 4.1 min (32 atoms, 108 k-points) on 16 vCPUs, summing to 9.6 min.", "r²SCAN+rVV10 relaxation (8 atoms, 98 k-points, spin-polarised, 5 steps): 81 s on 16 vCPUs (Intel Xeon).", "r²SCAN+rVV10 single point (8 atoms, 72 k-points, light settings): 7 s on 4 vCPUs (Intel Xeon).", "r²SCAN+rVV10 single point with band energies, 3 runs (8 atoms, 432 k-points, spin-polarised): from 45 s (bands at 14 k-points) to 59 s (bands at 70 k-points) on 16 vCPUs (Intel Xeon), summing to 2.7 min.", "Together these used 4.2 vCPU-hours."]}}